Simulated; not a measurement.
{"formula": "LiSrVF6", "space_group": "P-31c", "property": "magnetic ground state among collinear orders", "method": {"name": "r²SCAN+U (U = 1 eV on V)", "program": "dft", "known_error": "On oxides and halides with a U in our tests, it told rightly whether a magnet has a net moment or is an antiferromagnet in 158 of 184, missed measured ordered moments by 0.3 μB on average, and gave an order to 10 of 11 that really have none. Its competing phases and elements may have used any of our builds. Put on one zero, their energies agreed within 0.13 meV per atom in nine of ten, but about one magnetic run in fifty ended in another state."}, "notes": ["The moments are spins alone, and a site's is that within a sphere whose radius is about 0.4 of its atom's shortest bond.", "This is the lowest state found from seven collinear starts.", "In our tests on five chlorides and bromides, the gap in r²SCAN with a U was up to 1.5 eV too narrow. We have tested no fluoride, whose gap may be several eV too narrow."], "caution": "Some of these results are doubtful; see the notes after them.", "structure": {"cell": {"a": 5.197, "c": 10.466}, "sites": [["Li", "2c", "1/3", "2/3", 0.25], ["Sr", "2b", 0, 0, 0], ["V", "2d", "2/3", "1/3", 0.25], ["F", "12i", 0.0128, 0.3702, 0.6455]], "relaxed_in": "r²SCAN+U (U = 1 eV on V)", "starting_structure": "a calculated one from the Materials Project"}, "values": {"magnetic_order": "ferromagnetic", "kind_of_order_is_decided_in_this_method": false, "net_moment_μB_per_formula_unit": 2.0, "magnetisation_T": 0.19, "site_moments_μB": {"V": 1.54}}, "ground_state": {"method": "r²SCAN+U", "program": "dft", "energy_above_hull_meV_per_atom": 10}, "notes_on_the_results": {"notes": ["The lowest orders that were compared lie within 1 meV per magnetic atom of each other, so in this method the crystal would order only below about 10 K, if at all, unless other pairs of spins couple more strongly.", "The magnetic order is undecided, since the lowest states are too close to rank with confidence. One of them has opposed spins and no net moment, and the values are for another.", "The electrons with a U may settle in several states, and this is the lowest that a search found in this cell."]}}